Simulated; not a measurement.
{"formula": "CsCe2NiS5", "space_group": "Immm", "property": "relaxed structure and formation energy", "method": {"name": "r²SCAN", "program": "dft", "known_error": "On magnetic metals in our tests, it missed measured formation enthalpies by 0.08 eV per atom and volumes by 2% on average. Its competing phases and elements may have used any of our builds. Put on one zero, their energies agreed within 0.13 meV per atom in nine of ten, but about one magnetic run in fifty ended in another state."}, "notes": ["A learned potential took the relaxation's first steps, and DFT finished it. No distortion of lower symmetry was looked for, except any that an order of spins or orbitals brings, so the crystal may be unstable against one.", "The hull is built from a list of measured and predicted phases of these elements, in the same method. Most of those were relaxed by a learned potential and then loosely by DFT, which in a few left the potential's cell as it was.", "In our tests the cohesive energies of 22 transition metals missed by 0.4 eV per atom on average, and a compound carries its elements' errors in proportion.", "A label such as S1 counts that element's sites, in the structure's order.", "Our list of phases has no other structure of this formula, so none was compared.", "r²SCAN leaves the 4f electron of trivalent Ce at the Fermi level, which can make an insulator a metal. A partly filled 4f shell has several states in r²SCAN, and a calculation can end in one that is up to 0.1 eV per atom above the lowest.", "Without a U, r²SCAN can turn an insulating sulfide or selenide with moments into a metal, as r²SCAN did GaV₄S₈ in our tests, though most such metals had no gap in HSE06 either.", "r²SCAN can give a metal moments that are too large, or that the real one lacks, and can choose the wrong order.", "The moment on Ce is the spin alone, without the orbital moment, which opposes the spin and is usually larger."], "caution": "Some of these results are doubtful; see the notes after them.", "values": {"formation_energy_eV_per_atom": -1.728, "energy_above_hull_meV_per_atom": 41, "cohesive_energy_eV_per_atom": 4.85, "band_gap_eV": 0.0, "states_at_fermi_level_per_eV_per_atom": 0.85, "unenhanced_sommerfeld_coefficient_mJ_per_K2_per_mol_of_atoms": 2.0, "density_g_per_cm3": 4.8, "volume_Å3_per_atom": 24.32, "magnetic_order": "antiferromagnetic", "kind_of_order_is_decided_in_this_method": true, "net_moment_μB_per_formula_unit": 0.0, "dimensions_of_bonding": 3, "is_polar": false, "nearest_neighbours_Å": {"Ni–S": 2.27, "Ce–S": 2.72, "Cs–S": 3.58}, "neighbours": {"Cs": "10 S at 3.58 Å", "Ce": "7 S (1 at 2.72, 2 at 2.81 and 4 at 2.90 Å)", "Ni": "6 S (2 at 2.27 and 4 at 2.57 Å, the nearest two 180° apart) [NiS₆ octahedron, uneven bonds, angles 80 to 100°]", "S1": "2 Ni at 2.27 Å (180° apart), 2 Ce at 2.72 Å and 2 Cs at 3.58 Å", "S2": "1 Ni at 2.57 Å, 3 Ce (1 at 2.81 and 2 at 2.90 Å) and 2 Cs at 3.58 Å"}, "shortest_distances_of_other_pairs_Å": {"Ce–Ni": 3.54}, "lowest_mixture_of_other_formulas": [{"formula": "Ce3S5", "space_group": "Pnma", "share_of_atoms": 0.433, "formation_energy_eV_per_atom": -2.314, "structure_is_by_analogy": true}, {"formula": "Cs2Ni3S4", "space_group": "P6_3/mmc", "share_of_atoms": 0.333, "formation_energy_eV_per_atom": -0.901, "structure_is_from": "the Materials Project"}, {"formula": "Cs2Ce3S6", "space_group": "C2/m", "share_of_atoms": 0.157, "formation_energy_eV_per_atom": -2.133, "structure_is_from": "Alexandria"}, {"formula": "CsCe2S6", "space_group": "Amm2", "share_of_atoms": 0.077, "formation_energy_eV_per_atom": -1.721, "structure_is_by_analogy": true}], "energy_above_that_mixture_meV_per_atom": 41}, "structure": {"cell": {"a": 4.545, "b": 7.163, "c": 13.447}, "sites": [["Cs", "2a", 0, 0, 0], ["Ce", "4j", 0.5, 0, 0.2977], ["Ni", "2c", 0.5, 0.5, 0], ["S", "2d", 0.5, 0, 0.5], ["S", "8l", 0, 0.2294, 0.3532]], "relaxed_in": "r²SCAN", "before_relaxation": {"source": "a calculated one from the Alexandria database", "space_group": "Immm", "cell": {"a": 4.471, "b": 7.13, "c": 13.484}, "sites": [["Cs", "2a", 0, 0, 0], ["Ce", "4j", 0.5, 0, 0.3004], ["Ni", "2c", 0.5, 0.5, 0], ["S", "2d", 0.5, 0, 0.5], ["S", "8l", 0, 0.2305, 0.3509]]}}, "notes_on_the_results": {"notes": ["The states at the Fermi level are averaged over about 0.1 eV. Its bands overlap so little that this average may be what gives it most of them, so they and the Sommerfeld coefficient are only rough.", "Through its 7 S, Ce shares faces with 2 Ni, edges with 6 Ce, and corners with 1 Ce and 2 Ni. Through its 6 S, Ni shares faces with 4 Ce, and corners with 4 Ce and 2 Ni (Ni–S–Ni 180°). That count leaves out Cs.", "The formation energy is relative to bcc Cs, fcc Ce, ferromagnetic fcc Ni and orthorhombic S₈.", "Any gap is under 0.05 eV, as the valence and conduction bands touch or nearly do."]}, "run_times": {"relaxation_and_ground_state": ["The learned potential PET-OMat, first guess at the structure, which DFT may not use (9 atoms): 7 s on 4 vCPUs (AMD EPYC).", "r²SCAN single point, 6 runs (9 atoms): from 24 s (192 k-points, light settings) to 45 s (192 k-points, spin-polarised, light settings) on 4 vCPUs (Intel Xeon), summing to 3.6 min.", "r²SCAN single point, 12 runs (spin-polarised): from 8 s (9 atoms, 288 k-points, light settings) to 61 s (18 atoms, 245 k-points) on 16 vCPUs (Intel Xeon), summing to 4.5 min.", "r²SCAN relaxation, 2 runs (spin-polarised): 24 s (9 atoms, 192 k-points, 6 steps) and 38 s (18 atoms, 108 k-points, 5 steps) on 16 vCPUs (Intel Xeon).", "r²SCAN single point with band energies (18 atoms, 245 k-points, bands at 156 k-points, spin-polarised): 89 s on 16 vCPUs (Intel Xeon).", "Together these used 2.1 vCPU-hours."]}}